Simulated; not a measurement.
{"formula": "AgNpO2(SeO3)", "space_group": "P-1", "property": "magnetic ground state among collinear orders", "method": {"name": "r²SCAN", "program": "dft", "known_error": "On compounds of Ce, Yb and the actinides in our tests, it told rightly whether a magnet has a net moment or is an antiferromagnet in 29 of 41, and gave moments to 30 of 43 that have no magnetic order."}, "notes": ["The moments are spins alone, and a site's is that within a sphere whose radius is about 0.4 of its atom's shortest bond.", "A label such as Np1 counts that element's sites, in the structure's order.", "The values with spin–orbit coupling rest on a further run, with no atom moved and the spins started along c. All the others leave it out. A small change in an actinide's spin doesn't show that the coupling matters little.", "A partly filled 5f shell has several states in r²SCAN, and a calculation can end in one that is up to 0.1 eV per atom above the lowest, with another gap and another ranking of the magnetic orders.", "The moments on neptunium are the spins alone, without the orbital moment, which opposes the spin and is usually as large or larger. The real moments on neptunium, and their order, may be quite different, or they may vanish.", "r²SCAN puts the filled 5f levels of neptunium too high and the empty ones too low, so the real gap may be much wider than r²SCAN's, as it was by 1.5 to 2 eV in our tests of three dioxides.", "With spin–orbit coupling a gap in r²SCAN is usually too narrow, so it needn't be nearer the real one than the gap without."], "caution": "Some of these results are doubtful; see the notes after them.", "values": {"magnetic_order": "ferromagnetic", "kind_of_order_is_decided_in_this_method": false, "net_moment_μB_per_formula_unit": 2.0, "magnetisation_T": 0.2, "site_moments_μB": {"Np1": 1.61, "Np2": 1.6, "O7": -0.09, "O8": -0.09, "O9": -0.08, "O10": -0.09}, "with_spin_orbit": {"sizes_of_spin_moments_μB": {"Np": 1.5}, "net_spin_moment_μB_per_formula_unit": 1.89}, "without_it_on_the_same_k_points": {"sizes_of_spin_moments_μB": {"Np": 1.6}, "net_spin_moment_μB_per_formula_unit": 2.0}, "list_of_orders": [{"order": "spins opposed in none of the Np1–Np2 pairs at 4.22 Å, none at 4.25 Å, none at 4.28 Å, none at 4.30 Å and half of the Np1–Np1 pairs at 6.35 Å", "energy_meV_per_magnetic_atom": -27}, {"order": "spins opposed in none of the Np1–Np2 pairs at 4.22 Å, none at 4.25 Å, all at 4.28 Å, none at 4.30 Å and half of the Np1–Np1 pairs at 6.35 Å", "energy_meV_per_magnetic_atom": -26}, {"order": "spins opposed in all of the Np1–Np2 pairs at 4.22 Å, none at 4.25 Å, none at 4.28 Å, none at 4.30 Å and half of the Np1–Np1 pairs at 6.35 Å", "energy_meV_per_magnetic_atom": -26}, {"order": "spins opposed in none of the Np1–Np2 pairs at 4.22 Å, all at 4.25 Å, none at 4.28 Å, all at 4.30 Å and half of the Np1–Np1 pairs at 6.35 Å", "energy_meV_per_magnetic_atom": -24}, {"order": "parallel spins", "energy_meV_per_magnetic_atom": 0}]}, "structure": {"cell": {"a": 7.15, "b": 8.384, "c": 8.364, "alpha": 89.5, "beta": 77.06, "gamma": 76.93}, "sites": [["Ag", "2i", 0.1108, 0.0974, 0.1014], ["Ag", "2i", 0.1898, 0.023, 0.5042], ["Np", "2i", 0.3829, 0.2846, 0.7635], ["Np", "2i", 0.4949, 0.7579, 0.7573], ["Se", "2i", 0.0919, 0.6321, 0.6166], ["Se", "2i", 0.152, 0.715, 0.1551], ["O", "2i", 0.0858, 0.1788, 0.7746], ["O", "2i", 0.1092, 0.5161, 0.7802], ["O", "2i", 0.1481, 0.255, 0.3289], ["O", "2i", 0.1997, 0.7855, 0.6591], ["O", "2i", 0.2175, 0.8311, 0.989], ["O", "2i", 0.2612, 0.7905, 0.2899], ["O", "2i", 0.3615, 0.2631, 0.9898], ["O", "2i", 0.4102, 0.3001, 0.5376], ["O", "2i", 0.4783, 0.9823, 0.7234], ["O", "2i", 0.4957, 0.4633, 0.2184]], "relaxed_in": "r²SCAN", "starting_structure": "a measured one from the Crystallography Open Database"}, "ground_state": {"method": "r²SCAN", "program": "dft", "energy_above_hull_meV_per_atom": 0}, "notes_on_the_results": {"notes": ["By their coarse meshes of k-points, the list's energies can be several meV off.", "One compound that might be among its lowest competing phases, Np₃O₄(SeO₃)₃ (from the Materials Project, space group Pbca, with 152 atoms in its primitive cell), went uncalculated, so the energy above the hull may be too low.", "The magnetic order is undecided, since the runs disagree on how the lowest states rank. One of them has a net moment of 1.0 μB per formula unit, and the values are for another. The pairs that O bridges at over 140° are Np–O–Np at 4.25 Å (164°) and 4.30 Å (162°).", "This is the lowest state found from 35 collinear starts. The list's distances and energies, per Np, are from rougher runs with fewer k-points, on the structure relaxed from parallel spins. With the full k-points, and relaxed only where that promised a gain, the best other state lies 0.1 meV per Np higher. The list leaves out further states, from −26 up.", "The rougher runs and the final ones disagree by far more than their k-points explain, so they probably reached different fillings of the orbitals. So the differences from parallel spins in the list aren't couplings of the spins, and the order is in doubt.", "The ground state's band edges weren't searched for again with spin–orbit coupling, so its gap with that may be too wide."]}}